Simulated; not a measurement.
{"formula": "V2Sb", "space_group": "I4/mmm", "property": "plasma frequency and Fermi velocity", "method": {"name": "r²SCAN", "program": "The DFT code and BoltzTraP2 26.3.1", "known_error": "In our tests on 28 metals, its plasma frequencies missed the measured ones by 13% in the median and were mostly too high, most of all in the magnets Fe and FeSn, at 1.7 and 2.6 times the measured."}, "notes": ["BoltzTraP2 interpolated the bands from 1496 irreducible k-points. The sums over the Fermi surface are at 300 K, without spin–orbit coupling. The plasma frequency is Drude's, unscreened. All electrons are taken to have one mean free path λ, which isn't calculated. Correlations that make electrons heavier are left out.", "These are the figures of the magnetic order that is given, and can change much with that order.", "The remaining notes are on the crystal's structure and ground state.", "r²SCAN can give a metal moments that are too large, or that the real one lacks, and can choose the wrong order.", "r²SCAN's large moments on V made several metals' volumes over 5% too large in our tests."], "structure": {"cell": {"a": 4.138, "c": 12.77}, "sites": [["V", "4c", 0, 0.5, 0], ["V", "4e", 0, 0, 0.1283], ["Sb", "4e", 0, 0, 0.3515]], "relaxed_in": "r²SCAN", "starting_structure": "a calculated one from the Open Quantum Materials Database"}, "values": {"plasma_frequency_eV": 2.44, "rms_fermi_velocity_1e5_m_per_s": 3.25, "resistivity_times_mean_free_path_1e-16_ohm_m2": 29.5, "lowest_plasma_frequency_eV": 0.73, "highest_plasma_frequency_eV": 2.94, "resistivity_times_mean_free_path_along_best_axis_1e-16_ohm_m2": 20.5, "resistivity_times_mean_free_path_along_worst_axis_1e-16_ohm_m2": 244}, "ground_state": {"method": "r²SCAN", "program": "dft", "energy_above_hull_meV_per_atom": 0, "magnetic_order": "antiferromagnetic"}, "notes_on_the_results": {"notes": ["The plasma frequency is 2.94 eV in the ab plane and 0.73 along c, with a root mean square of 2.44. On their own k-mesh, these sums have 0.39 states per eV and atom at the Fermi level.", "The resistivity times λ is 20.5 × 10⁻¹⁶ Ω m² in the ab plane and 244 along c, with a harmonic mean of 29.5."]}, "run_times": {"this_property": ["r²SCAN single point with band energies, 11 runs (12 atoms, 392 k-points, spin-polarised): from 14 s (bands at 45 k-points) to 58 s (bands at 612 k-points) on 16 vCPUs (AMD EPYC), summing to 7.1 min.", "BoltzTraP2, band interpolation and Boltzmann transport, 5 runs (12 atoms, 12 bands): from 4 s (45 irreducible k-points) to 22 s (1,496 irreducible k-points) on 4 vCPUs (AMD EPYC), summing to 44 s.", "Together these used 1.9 vCPU-hours."]}}